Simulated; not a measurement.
{"formula": "La3LuSe6", "space_group": "Pnnm", "property": "the gap in a hybrid made for molecules, with unscreened exchange at long range", "method": {"name": "a long-range corrected hybrid, starting from the crystal as relaxed in r²SCAN+rVV10", "program": "dft", "settings": {"hybrid": "LC-wPBE"}, "run_in": "LC-ωPBE", "as_run": ["The DFT code calculated the crystal as relaxed in r²SCAN+rVV10, with no atom moved, in LC-ωPBE, which has no exact exchange at short range and 100% at long range, on PBE."], "in_general": "CAM-B3LYP (Yanai et al., 2004) and LC-ωPBE (Vydrov and Scuseria, 2006) lack a crystal's screening. Spin–orbit coupling and zero-point motion are left out. Allowing for those, in our tests CAM-B3LYP's gaps were 1 to 3 eV too wide in semiconductors and main-group oxides, and LC-ωPBE's 4 to 5, reaching 5 and 7 with partly filled d shells. CAM-B3LYP was within about 1 eV in alkali halides and alkaline-earth fluorides. The DFT code gives the levels and the moments. Our own scripts find the band edges, taking levels between the k-mesh's points from a like hybrid of shorter range."}, "notes": ["The DFT code calculated the crystal as relaxed in r²SCAN+rVV10, with no atom moved, in LC-ωPBE, which has no exact exchange at short range and 100% at long range, on PBE."], "structure": {"cell": {"a": 14.684, "b": 17.66, "c": 4.166}, "sites": [["La", "4g", 0.2483, 0.1003, 0], ["La", "4g", 0.3191, 0.8492, 0], ["La", "4g", 0.4512, 0.2817, 0], ["Lu", "2a", 0, 0, 0], ["Lu", "2c", 0, 0.5, 0], ["Se", "4g", 0.1039, 0.2458, 0], ["Se", "4g", 0.1248, 0.89, 0], ["Se", "4g", 0.1865, 0.71, 0], ["Se", "4g", 0.187, 0.4772, 0], ["Se", "4g", 0.4091, 0.5774, 0], ["Se", "4g", 0.4767, 0.1046, 0]], "relaxed_in": "r²SCAN+rVV10", "starting_structure": "a measured one from the Crystallography Open Database"}, "values": {"band_gap_by_LC-ωPBE_in_eV": 5.37}, "notes_on_the_results": {"notes": ["Band gap (LC-ωPBE): 5.37 eV, direct, at Γ. r²SCAN+rVV10's own gap is 0.68 eV, and direct."]}, "run_times": {"this_calculation": ["LC-ωPBE single point (40 atoms, 6 k-points): 8.6 min on 32 vCPUs (AMD EPYC).", "The DFT code, double-range-separated hybrid single point with band energies (40 atoms, 6 k-points, bands at 3 k-points): 7.0 min on 32 vCPUs (AMD EPYC).", "Together these used 8.3 vCPU-hours."]}}